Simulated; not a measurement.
{"series": "Grain boundaries in Cu (fcc): the misorientation of the (111) twin, on other planes through [1-10]", "what_changes": "the plane's inclination to (111)", "about": "These values are gathered from the members' own records, and the series may have further members that aren't given here. A pair of members is compared in the methods that have both. The methods disagree on it if two put it in opposite orders, each by more than any stated margin, and it's otherwise too close to tell if one is within that margin. Signs are counted likewise. A percentage is null where the mean size is within the margin. Agreement between methods doesn't show that they're right.", "quantities": [{"quantity": "the boundary's energy, in J/m²", "methods_and_checks": ["DFT at 0 K in the DFT code, on the lowest form that a search with potentials found, but for any that was set aside. r²SCAN relaxed it, and PBEsol and RPBE are single points, scaled to their own bulk volumes. The parted faces keep the boundary's repeat, with no larger reconstruction, and may keep part of the boundary. This sort missed its lab check, of clean boundaries in metals. The median of three of our higher-energy boundaries stood for a polycrystal. The energies were measured hot, and ours are at 0 K. Works of separation are unchecked."], "members": [{"member": "0.0°, Σ3 (111)[1-10] symmetric tilt boundary", "r²SCAN": 0.024, "PBEsol": 0.02, "RPBE": 0.019}, {"member": "19.5°, Σ3 (552)/(112)[1-10] asymmetric tilt boundary", "r²SCAN": 0.318, "PBEsol": 0.326, "RPBE": 0.257}, {"member": "22.0°, Σ3 (331)/(5 5 11)[1-10] asymmetric tilt boundary", "r²SCAN": 0.337, "PBEsol": 0.348, "RPBE": 0.272}, {"member": "29.5°, Σ3 (771)/(113)[1-10] asymmetric tilt boundary", "r²SCAN": 0.42, "PBEsol": 0.433, "RPBE": 0.339}, {"member": "35.3°, Σ3 (110)/(114)[1-10] asymmetric tilt boundary", "r²SCAN": 0.475, "PBEsol": 0.489, "RPBE": 0.384}, {"member": "38.9°, Σ3 (11 11 -1)/(115)[1-10] asymmetric tilt boundary", "note": "The grains are distorted even in their middles (an atom's neighbours lie up to 0.14 Å from their places), so the two boundaries interact. ", "r²SCAN": 0.495, "PBEsol": 0.51, "RPBE": 0.4}, {"member": "43.3°, Σ3 (55-1)/(117)[1-10] asymmetric tilt boundary", "r²SCAN": 0.557, "PBEsol": 0.574, "RPBE": 0.45}, {"member": "48.5°, Σ3 (33-1)/(1 1 13)[1-10] asymmetric tilt boundary", "r²SCAN": 0.575, "PBEsol": 0.594, "RPBE": 0.467}, {"member": "54.7°, Σ3 (22-1)/(001)[1-10] asymmetric tilt boundary", "r²SCAN": 0.639, "PBEsol": 0.661, "RPBE": 0.516}, {"member": "59.5°, Σ3 (11 11 -7)/(-1 -1 17)[1-10] asymmetric tilt boundary", "r²SCAN": 0.658, "PBEsol": 0.68, "RPBE": 0.534}, {"member": "62.1°, Σ3 (77-5)/(-1 -1 11)[1-10] asymmetric tilt boundary", "note": "The grains are distorted even in their middles (an atom's neighbours lie up to 0.19 Å from their places), so the two boundaries interact. ", "r²SCAN": 0.659, "PBEsol": 0.681, "RPBE": 0.534}, {"member": "64.8°, Σ3 (55-4)/(-1-18)[1-10] asymmetric tilt boundary", "r²SCAN": 0.68, "PBEsol": 0.702, "RPBE": 0.552}, {"member": "70.5°, Σ3 (11-1)/(-1-15)[1-10] asymmetric tilt boundary", "note": "A lower candidate was set aside, since its grains had distorted to their middles or its relaxation hadn't ended.", "r²SCAN": 0.716, "PBEsol": 0.74, "RPBE": 0.582}, {"member": "76.7°, Σ3 (44-5)/(-2-27)[1-10] asymmetric tilt boundary", "r²SCAN": 0.683, "PBEsol": 0.704, "RPBE": 0.553}, {"member": "80.0°, Σ3 (55-7)/(-1-13)[1-10] asymmetric tilt boundary", "note": "The grains are distorted even in their middles (an atom's neighbours lie up to 0.14 Å from their places), so the two boundaries interact. ", "r²SCAN": 0.655, "PBEsol": 0.676, "RPBE": 0.53}, {"member": "83.3°, Σ3 (7 7 -11)/(-5 -5 13)[1-10] asymmetric tilt boundary", "note": "A lower candidate was set aside, since its grains had distorted to their middles or its relaxation hadn't ended.", "r²SCAN": 0.653, "PBEsol": 0.672, "RPBE": 0.529}, {"member": "90°, Σ3 (112)[1-10] symmetric tilt boundary", "r²SCAN": 0.663, "PBEsol": 0.684, "RPBE": 0.535}], "agreement": {"margin": 0.02, "all methods": {"on_each_member's_sign": {"agree": 16, "disagree": 0, "too_close_to_tell": 1}, "on_each_pair's_order": {"agree": 111, "disagree": 0, "too_close_to_tell": 25}}, "PBEsol against r²SCAN": {"on_each_member's_sign": {"agree": 16, "disagree": 0, "too_close_to_tell": 1}, "on_each_pair's_order": {"agree": 116, "disagree": 0, "too_close_to_tell": 20}, "mean_difference": 0.0169, "mean_absolute_difference_as_percent_of_the_mean_size": 3.2, "mean_absolute_difference_in_changes_between_members_as_percent_of_their_mean_size": 3.8}, "RPBE against r²SCAN": {"on_each_member's_sign": {"agree": 16, "disagree": 0, "too_close_to_tell": 1}, "on_each_pair's_order": {"agree": 111, "disagree": 0, "too_close_to_tell": 25}, "mean_difference": -0.103, "mean_absolute_difference_as_percent_of_the_mean_size": 19.1, "mean_absolute_difference_in_changes_between_members_as_percent_of_their_mean_size": 18.7}}}, {"quantity": "the work of separation, in J/m²", "methods_and_checks": ["DFT at 0 K in the DFT code, on the lowest form that a search with potentials found, but for any that was set aside. r²SCAN relaxed it, and PBEsol and RPBE are single points, scaled to their own bulk volumes. The parted faces keep the boundary's repeat, with no larger reconstruction, and may keep part of the boundary. This sort missed its lab check, of clean boundaries in metals. The median of three of our higher-energy boundaries stood for a polycrystal. The energies were measured hot, and ours are at 0 K. Works of separation are unchecked."], "members": [{"member": "0.0°, Σ3 (111)[1-10] symmetric tilt boundary", "r²SCAN": 3.15, "PBEsol": 3.3, "RPBE": 2.25}, {"member": "19.5°, Σ3 (552)/(112)[1-10] asymmetric tilt boundary", "r²SCAN": 3.28, "PBEsol": 3.45, "RPBE": 2.34}, {"member": "22.0°, Σ3 (331)/(5 5 11)[1-10] asymmetric tilt boundary", "r²SCAN": 3.3, "PBEsol": 3.47, "RPBE": 2.35}, {"member": "29.5°, Σ3 (771)/(113)[1-10] asymmetric tilt boundary", "r²SCAN": 3.26, "PBEsol": 3.44, "RPBE": 2.33}, {"member": "35.3°, Σ3 (110)/(114)[1-10] asymmetric tilt boundary", "r²SCAN": 3.24, "PBEsol": 3.41, "RPBE": 2.3}, {"member": "38.9°, Σ3 (11 11 -1)/(115)[1-10] asymmetric tilt boundary", "note": "The grains are distorted even in their middles (an atom's neighbours lie up to 0.14 Å from their places), so the two boundaries interact. ", "r²SCAN": 3.26, "PBEsol": 3.43, "RPBE": 2.32}, {"member": "43.3°, Σ3 (55-1)/(117)[1-10] asymmetric tilt boundary", "r²SCAN": 3.1, "PBEsol": 3.26, "RPBE": 2.19}, {"member": "48.5°, Σ3 (33-1)/(1 1 13)[1-10] asymmetric tilt boundary", "r²SCAN": 3.09, "PBEsol": 3.26, "RPBE": 2.18}, {"member": "54.7°, Σ3 (22-1)/(001)[1-10] asymmetric tilt boundary", "r²SCAN": 2.88, "PBEsol": 3.03, "RPBE": 2.02}, {"member": "59.5°, Σ3 (11 11 -7)/(-1 -1 17)[1-10] asymmetric tilt boundary", "r²SCAN": 2.89, "PBEsol": 3.04, "RPBE": 2.02}, {"member": "62.1°, Σ3 (77-5)/(-1 -1 11)[1-10] asymmetric tilt boundary", "note": "The grains are distorted even in their middles (an atom's neighbours lie up to 0.19 Å from their places), so the two boundaries interact. ", "r²SCAN": 2.84, "PBEsol": 2.99, "RPBE": 1.99}, {"member": "64.8°, Σ3 (55-4)/(-1-18)[1-10] asymmetric tilt boundary", "r²SCAN": 2.85, "PBEsol": 3.0, "RPBE": 2.0}, {"member": "70.5°, Σ3 (11-1)/(-1-15)[1-10] asymmetric tilt boundary", "note": "A lower candidate was set aside, since its grains had distorted to their middles or its relaxation hadn't ended.", "r²SCAN": 2.72, "PBEsol": 2.86, "RPBE": 1.9}, {"member": "76.7°, Σ3 (44-5)/(-2-27)[1-10] asymmetric tilt boundary", "r²SCAN": 2.85, "PBEsol": 3.0, "RPBE": 2.0}, {"member": "80.0°, Σ3 (55-7)/(-1-13)[1-10] asymmetric tilt boundary", "note": "The grains are distorted even in their middles (an atom's neighbours lie up to 0.14 Å from their places), so the two boundaries interact. ", "r²SCAN": 2.9, "PBEsol": 3.05, "RPBE": 2.04}, {"member": "83.3°, Σ3 (7 7 -11)/(-5 -5 13)[1-10] asymmetric tilt boundary", "note": "A lower candidate was set aside, since its grains had distorted to their middles or its relaxation hadn't ended.", "r²SCAN": 2.93, "PBEsol": 3.08, "RPBE": 2.05}, {"member": "90°, Σ3 (112)[1-10] symmetric tilt boundary", "r²SCAN": 2.93, "PBEsol": 3.09, "RPBE": 2.06}], "agreement": {"margin": 0.04, "all methods": {"on_each_member's_sign": {"agree": 17, "disagree": 0}, "on_each_pair's_order": {"agree": 103, "disagree": 0, "too_close_to_tell": 33}}, "PBEsol against r²SCAN": {"on_each_member's_sign": {"agree": 17, "disagree": 0}, "on_each_pair's_order": {"agree": 108, "disagree": 0, "too_close_to_tell": 28}, "mean_difference": 0.158, "mean_absolute_difference_as_percent_of_the_mean_size": 5.2, "mean_absolute_difference_in_changes_between_members_as_percent_of_their_mean_size": 5.7}, "RPBE against r²SCAN": {"on_each_member's_sign": {"agree": 17, "disagree": 0}, "on_each_pair's_order": {"agree": 105, "disagree": 0, "too_close_to_tell": 31}, "mean_difference": -0.89, "mean_absolute_difference_as_percent_of_the_mean_size": 29.4, "mean_absolute_difference_in_changes_between_members_as_percent_of_their_mean_size": 21.3}}}, {"quantity": "the excess volume, in Å³/Å²", "methods_and_checks": ["DFT at 0 K in the DFT code, on the lowest form that a search with potentials found, but for any that was set aside. r²SCAN relaxed it, and PBEsol and RPBE are single points, scaled to their own bulk volumes. The parted faces keep the boundary's repeat, with no larger reconstruction, and may keep part of the boundary. This sort missed its lab check, of clean boundaries in metals. The median of three of our higher-energy boundaries stood for a polycrystal. The energies were measured hot, and ours are at 0 K. Works of separation are unchecked."], "members": [{"member": "0.0°, Σ3 (111)[1-10] symmetric tilt boundary", "r²SCAN": 0.0}, {"member": "19.5°, Σ3 (552)/(112)[1-10] asymmetric tilt boundary", "r²SCAN": 0.1}, {"member": "22.0°, Σ3 (331)/(5 5 11)[1-10] asymmetric tilt boundary", "r²SCAN": 0.1}, {"member": "29.5°, Σ3 (771)/(113)[1-10] asymmetric tilt boundary", "r²SCAN": 0.12}, {"member": "35.3°, Σ3 (110)/(114)[1-10] asymmetric tilt boundary", "r²SCAN": 0.12}, {"member": "38.9°, Σ3 (11 11 -1)/(115)[1-10] asymmetric tilt boundary", "note": "The grains are distorted even in their middles (an atom's neighbours lie up to 0.14 Å from their places), so the two boundaries interact. ", "r²SCAN": 0.1}, {"member": "43.3°, Σ3 (55-1)/(117)[1-10] asymmetric tilt boundary", "r²SCAN": 0.14}, {"member": "48.5°, Σ3 (33-1)/(1 1 13)[1-10] asymmetric tilt boundary", "r²SCAN": 0.12}, {"member": "54.7°, Σ3 (22-1)/(001)[1-10] asymmetric tilt boundary", "r²SCAN": 0.16}, {"member": "59.5°, Σ3 (11 11 -7)/(-1 -1 17)[1-10] asymmetric tilt boundary", "r²SCAN": 0.15}, {"member": "62.1°, Σ3 (77-5)/(-1 -1 11)[1-10] asymmetric tilt boundary", "note": "The grains are distorted even in their middles (an atom's neighbours lie up to 0.19 Å from their places), so the two boundaries interact. ", "r²SCAN": 0.16}, {"member": "64.8°, Σ3 (55-4)/(-1-18)[1-10] asymmetric tilt boundary", "r²SCAN": 0.17}, {"member": "70.5°, Σ3 (11-1)/(-1-15)[1-10] asymmetric tilt boundary", "note": "A lower candidate was set aside, since its grains had distorted to their middles or its relaxation hadn't ended.", "r²SCAN": 0.21}, {"member": "76.7°, Σ3 (44-5)/(-2-27)[1-10] asymmetric tilt boundary", "r²SCAN": 0.22}, {"member": "80.0°, Σ3 (55-7)/(-1-13)[1-10] asymmetric tilt boundary", "note": "The grains are distorted even in their middles (an atom's neighbours lie up to 0.14 Å from their places), so the two boundaries interact. ", "r²SCAN": 0.19}, {"member": "83.3°, Σ3 (7 7 -11)/(-5 -5 13)[1-10] asymmetric tilt boundary", "note": "A lower candidate was set aside, since its grains had distorted to their middles or its relaxation hadn't ended.", "r²SCAN": 0.13}, {"member": "90°, Σ3 (112)[1-10] symmetric tilt boundary", "r²SCAN": 0.1}]}]}